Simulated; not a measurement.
{"material": "MgGa₂ on Si(001)", "family": "metallic compounds on silicon and germanium", "design": {"semiconductor": "Si", "face": "(001)", "contact": "MgGa2"}, "name": "MgGa₂ on Si(001)", "semiconductor": "Si", "semiconductor_face": "(001)", "contact": "MgGa2", "contact_structure": "relaxed from COD 1523559", "contact_space_group": "P6_3/mmc", "spin": "none, so any magnetic order is left out", "terminating_element": null, "segregated_element": null, "method": "Periodic cells of alternating semiconductor and contact, each with two interfaces and its own orientation of the contact, which takes the strain. The learned potential PET-MAD chose each cell's endings and arrangement. Our DFT code then relaxed all but the semiconductor's middle in r²SCAN (PAW, 480 eV). A barrier joins r²SCAN's Fermi level to the bulk's HSE06 band edges through the electrostatic potential in that middle, with spin–orbit coupling in the valence edge. It and the interface energy are means of the cell's two interfaces. The interface energy is against the bulk semiconductor and the strained contact, whose strain energy is the learned potential's, at the chemical potentials given, and against the pure element for any added atoms. A relaxation has settled once its forces are under 0.12 eV/Å and the next step promises under 0.03 eV, or once they are under 0.35 eV/Å and two steps have gained under 0.03 eV.", "check_against_measurements": {"summary": "This method failed its comparison with measurements on such contacts. Against published barriers of 12 compound contacts on Si and Ge, half of them sputtered nitrides and most with one reading, it was 0.30 eV off (root mean square). The difference between two contacts was 0.36 eV off, which is worse than the 0.26 eV of predicting none, and had the right sign in only 7 of 18 pairs that differ by 0.2 eV or more. Three of the nitrides, including the worst miss, had an amorphous layer at the interface, which the calculation lacks, but it fails without them too. SiGe and interface energies are unchecked. So these values are this method's, and aren't known to be a real contact's.", "properties": {}}, "notes": ["every interface is clean and at 0 K; the search lets the outer 3 to 4 Å of each crystal mix, which for a reactive metal can take up most or all of the contact, as that may be only 11 Å thick", "the search is short and can miss the lowest arrangement, and the barriers have no image lowering or band bending", "the k-mesh is shifted to leave out the zone's centre, so states at a band's very edge aren't sampled; a negative barrier means that the Fermi level lies in the band, and its size is rough", "VASP supplied the band edges' small steps from the k-mesh to the true extrema, and the spin–orbit shift"], "electron_barrier_eV": 0.51, "hole_barrier_eV": 0.61, "hse06_band_gap_eV": 1.12, "interface_energy_J_per_m2": 0.83, "values_are": "means over the cells", "cells_without_a_result": 0, "barrier_standard_error_eV": 0.1, "barrier_standard_error_is": "from the 0.14 eV by which such a contact's cells usually scatter", "chemical_potentials_against_the_elements_eV": {"Si": 0.0, "Mg": -0.22, "Ga": -0.11}, "cells": [{"contact_face": "(0001)", "contact_strains_percent": [3.8, 2.7], "area_angstrom2": 118.4, "formula": "Ga53Mg29Si125", "electron_barrier_eV": 0.56, "hole_barrier_eV": 0.56, "interface_energy_J_per_m2": 0.77, "k_mesh": [4, 2, 1], "largest_force_eV_per_angstrom": 0.088, "relaxation_settled": true, "thickest_mixed_layer_angstrom": 0.2, "contact_atoms": 82, "contact_atoms_over_3.6_angstrom_from_the_semiconductors": 54, "structure_from_the_learned_potential": {"lattice_angstrom": [[-7.693, 0.0, 0.0], [-3.846, -15.386, 0.0], [-0.778, 6.385, 34.804]], "species": ["Ga", "Ga", "Ga", "Ga", "Ga", "Ga", "Ga", "Mg", "Mg", "Mg", "Mg", "Mg", "Ga", "Mg", "Mg", "Ga", "Ga", "Ga", "Ga", "Ga", "Ga", "Si", "Si", "Si", "Si", "Si", "Si", "Si", "Si", "Si", "Si", "Si", "Si", "Si", "Si", "Si", "Si", "Si", "Si", "Si", "Si", "Si", "Si", "Si", "Si", "Si", "Si", "Si", "Si", "Si", "Si", "Si", "Si", "Si", "Si", "Si", "Si", "Si", "Si", "Si", "Si", "Si", "Si", "Si", "Si", "Si", "Si", "Si", "Si", "Si", "Si", "Si", "Si", "Si", "Si", "Si", "Si", "Si", "Si", "Si", "Si", "Si", "Si", "Si", "Si", "Si", "Si", "Si", "Si", "Si", "Si", "Si", "Si", "Si", "Si", "Si", "Si", "Si", "Si", "Si", "Si", "Si", "Si", "Si", "Si", "Si", "Si", "Si", "Si", "Si", "Si", "Si", "Si", "Si", "Si", "Si", "Si", "Si", "Si", "Si", "Si", "Si", "Si", "Si", "Si", "Si", "Si", "Si", "Si", "Si", "Si", "Si", "Si", "Si", "Si", "Si", "Si", "Si", "Si", "Si", "Si", "Ga", "Si", "Si", "Si", "Si", "Ga", "Si", "Ga", "Mg", "Mg", "Mg", "Mg", "Mg", "Mg", "Mg", "Ga", "Mg", "Ga", "Ga", "Ga", "Ga", "Ga", "Ga", "Ga", "Ga", "Ga", "Ga", "Ga", "Ga", "Ga", "Mg", "Mg", "Mg", "Mg", "Mg", "Mg", "Mg", "Ga", "Ga", "Ga", "Ga", "Ga", "Ga", "Ga", "Ga", "Ga", "Ga", "Ga", "Ga", "Ga", "Ga", "Ga", "Mg", "Mg", "Mg", "Mg", "Mg", "Mg", "Mg", "Ga", "Ga", "Ga", "Ga", "Ga", "Ga", "Ga"], "cartesian_positions_angstrom": [[-4.454, -1.647, -14.933], [-8.073, -13.088, -15.19], [-4.317, -6.138, -14.878], [-8.186, -8.492, -14.243], [-4.279, -10.773, -14.102], [-8.309, -4.0, -14.317], [-4.288, -14.851, -14.047], [-5.719, -2.068, -12.419], [-8.63, -12.186, -12.566], [-1.988, -5.98, -12.656], [-5.526, -5.141, -12.46], [-1.692, -1.643, -12.704], [-7.026, -7.455, -12.05], [-6.037, -9.985, -12.144], [-9.358, -9.24, -11.789], [-3.523, -11.418, -11.734], [-11.003, -15.19, -11.703], [-4.248, -7.708, -11.624], [-8.218, -14.996, -11.626], [-7.92, -3.825, -11.646], [-3.435, -3.617, -11.547], [-3.794, -13.34, -10.293], [-7.683, -5.843, -10.32], [-7.693, -1.8, -10.286], [-3.824, -5.682, -10.252], [-3.829, -1.617, -10.216], [-3.883, -9.615, -10.142], [-7.708, -10.537, -10.121], [-7.734, -13.018, -10.036], [-5.711, -13.421, -8.891], [-5.778, -5.752, -8.895], [-1.892, -5.814, -8.898], [-5.77, -1.899, -8.881], [-1.901, -1.837, -8.872], [-5.823, -9.725, -8.827], [-9.606, -9.694, -8.833], [-9.676, -13.41, -8.787], [-5.801, -7.713, -7.546], [-1.911, -3.835, -7.553], [-9.58, -7.722, -7.514], [-5.77, -3.834, -7.515], [-5.754, -15.335, -7.491], [-5.78, 0.01, -7.488], [-5.734, -11.579, -7.422], [-9.653, -11.546, -7.392], [-3.844, 0.007, -6.135], [-7.686, -11.542, -6.106], [-7.684, -7.691, -6.125], [0.002, 0.006, -6.116], [-3.854, -11.536, -6.056], [-3.851, -7.711, -6.166], [-3.835, -3.847, -6.152], [-7.695, -3.841, -6.145], [-7.693, -13.462, -4.76], [-7.693, -9.616, -4.76], [-7.693, -5.77, -4.76], [-3.846, -13.462, -4.76], [-3.846, -9.616, -4.76], [-3.846, -5.77, -4.76], [-3.846, -1.923, -4.76], [-7.693, -1.923, -4.76], [-1.923, -1.923, -3.4], [-5.77, -13.462, -3.4], [-5.77, -9.616, -3.4], [-5.77, -1.923, -3.4], [-9.616, -13.462, -3.4], [-9.616, -9.616, -3.4], [-1.923, -5.77, -3.4], [-5.77, -5.77, -3.4], [-1.923, 0.0, -2.04], [-5.77, -11.539, -2.04], [-5.77, -7.693, -2.04], [-5.77, 0.0, -2.04], [-9.616, -11.539, -2.04], [-9.616, -7.693, -2.04], [-1.923, -3.846, -2.04], [-5.77, -3.846, -2.04], [-7.693, -3.846, -0.68], [0.0, 0.0, -0.68], [-3.846, -11.539, -0.68], [-3.846, -3.846, -0.68], [-3.846, 0.0, -0.68], [-7.693, -11.539, -0.68], [-7.693, -7.693, -0.68], [-3.846, -7.693, -0.68], [-7.693, -1.923, 0.68], [-3.846, -13.462, 0.68], [-3.846, -9.616, 0.68], [-3.846, -1.923, 0.68], [-7.693, -13.462, 0.68], [-7.693, -9.616, 0.68], [-7.693, -5.77, 0.68], [-3.846, -5.77, 0.68], [-5.77, -5.77, 2.04], [-5.77, -1.923, 2.04], [-9.616, -13.462, 2.04], [-1.923, -5.77, 2.04], [-1.923, -1.923, 2.04], [-5.77, -13.462, 2.04], [-5.77, -9.616, 2.04], [-9.616, -9.616, 2.04], [-5.77, -3.846, 3.4], [-5.77, 0.0, 3.4], [-9.616, -11.539, 3.4], [-1.923, -3.846, 3.4], [-1.923, 0.0, 3.4], [-5.77, -11.539, 3.4], [-5.77, -7.693, 3.4], [-9.616, -7.693, 3.4], [-3.846, -7.693, 4.76], [-3.846, -3.846, 4.76], [-3.846, 0.0, 4.76], [-7.693, -7.693, 4.76], [-7.693, -3.846, 4.76], [0.0, 0.0, 4.76], [-3.846, -11.539, 4.76], [-7.693, -11.539, 4.76], [-3.86, -5.77, 6.135], [-3.866, -1.928, 6.072], [-7.698, -13.461, 6.169], [-7.686, -5.781, 6.073], [-7.689, -1.927, 6.124], [-3.852, -13.468, 6.152], [-3.845, -9.606, 6.134], [-7.679, -9.606, 6.143], [-1.97, -1.921, 7.413], [-5.74, -1.938, 7.466], [-1.878, -5.765, 7.431], [-5.824, -5.785, 7.474], [-5.763, -13.485, 7.55], [-9.637, -13.455, 7.552], [-5.753, -9.621, 7.526], [-9.613, -9.567, 7.497], [-1.939, -3.832, 8.756], [-5.803, -3.865, 8.835], [-1.988, -0.082, 8.858], [-5.76, -0.052, 8.884], [-5.788, -11.541, 8.92], [-9.647, -11.469, 8.881], [-5.759, -7.679, 8.892], [-1.877, -7.62, 8.882], [-7.734, -3.171, 10.233], [-3.848, -4.378, 10.012], [-7.719, -0.586, 10.109], [-7.744, -11.44, 10.281], [-3.875, -0.273, 10.31], [-3.854, -7.001, 10.211], [-3.863, -11.423, 10.356], [-7.642, -7.402, 10.346], [-9.59, -9.449, 11.066], [-6.023, -9.534, 11.176], [-1.628, -5.454, 11.051], [-3.601, -2.591, 11.863], [-10.864, -13.68, 11.504], [-6.072, -5.32, 11.474], [-6.731, -1.384, 12.5], [-7.768, -13.47, 11.552], [-5.746, -15.327, 12.013], [-3.996, -10.67, 12.895], [-7.897, -8.041, 12.895], [-3.856, -6.787, 12.771], [-8.148, -3.771, 12.912], [-9.199, -10.168, 13.814], [-5.456, -8.486, 13.777], [-1.564, -5.988, 13.724], [-9.223, -14.528, 13.58], [-5.6, -12.798, 13.157], [-5.652, -3.735, 13.833], [-1.613, -1.759, 14.07], [-8.039, -12.386, 14.097], [-4.313, -1.375, 14.239], [-10.716, -12.396, 15.212], [-6.125, -10.826, 15.168], [-2.92, -8.119, 15.12], [-6.77, -1.708, 15.659], [-6.757, -14.584, 15.481], [-6.7, -6.177, 14.912], [-3.129, -4.03, 14.946], [-4.136, -14.761, 14.244], [-9.183, -10.164, 16.525], [-5.516, -8.337, 16.459], [-1.586, -5.858, 16.307], [-9.134, -14.879, 17.364], [-5.569, -12.719, 17.66], [-5.508, -4.139, 16.578], [-1.589, -1.853, 16.738], [-4.122, -10.607, 17.092], [-8.078, -7.887, 17.194], [-4.035, -6.208, 17.118], [-4.098, -14.798, 16.901], [-8.079, -12.463, 16.927], [-7.948, -3.998, 17.437], [-4.186, -1.782, 16.823], [-10.44, -12.94, 18.791], [-6.66, -10.079, 18.568], [-2.927, -8.58, 18.473], [-6.275, -2.168, 18.944], [-6.353, -15.396, 18.786], [-6.232, -6.453, 18.838], [-2.932, -3.817, 18.616], [-4.075, -10.721, 19.807], [-7.782, -8.588, 20.905], [-3.7, -6.364, 19.836], [-3.87, -15.282, 20.299], [-7.959, -12.823, 20.636], [-7.785, -4.379, 20.066], [-4.001, -1.934, 20.795]]}, "structure_relaxed_in_r2scan": {"lattice_angstrom": [[-7.693, 0.0, 0.0], [-3.846, -15.386, 0.0], [-0.813, 6.251, 34.814]], "species": ["Ga", "Ga", "Ga", "Ga", "Ga", "Ga", "Ga", "Mg", "Mg", "Mg", "Mg", "Mg", "Ga", "Mg", "Mg", "Ga", "Ga", "Ga", "Ga", "Ga", "Ga", "Si", "Si", "Si", "Si", "Si", "Si", "Si", "Si", "Si", "Si", "Si", "Si", "Si", "Si", "Si", "Si", "Si", "Si", "Si", "Si", "Si", "Si", "Si", "Si", "Si", "Si", "Si", "Si", "Si", "Si", "Si", "Si", "Si", "Si", "Si", "Si", "Si", "Si", "Si", "Si", "Si", "Si", "Si", "Si", "Si", "Si", "Si", "Si", "Si", "Si", "Si", "Si", "Si", "Si", "Si", "Si", "Si", "Si", "Si", "Si", "Si", "Si", "Si", "Si", "Si", "Si", "Si", "Si", "Si", "Si", "Si", "Si", "Si", "Si", "Si", "Si", "Si", "Si", "Si", "Si", "Si", "Si", "Si", "Si", "Si", "Si", "Si", "Si", "Si", "Si", "Si", "Si", "Si", "Si", "Si", "Si", "Si", "Si", "Si", "Si", "Si", "Si", "Si", "Si", "Si", "Si", "Si", "Si", "Si", "Si", "Si", "Si", "Si", "Si", "Si", "Si", "Si", "Si", "Si", "Si", "Ga", "Si", "Si", "Si", "Si", "Ga", "Si", "Ga", "Mg", "Mg", "Mg", "Mg", "Mg", "Mg", "Mg", "Ga", "Mg", "Ga", "Ga", "Ga", "Ga", "Ga", "Ga", "Ga", "Ga", "Ga", "Ga", "Ga", "Ga", "Ga", "Mg", "Mg", "Mg", "Mg", "Mg", "Mg", "Mg", "Ga", "Ga", "Ga", "Ga", "Ga", "Ga", "Ga", "Ga", "Ga", "Ga", "Ga", "Ga", "Ga", "Ga", "Ga", "Mg", "Mg", "Mg", "Mg", "Mg", "Mg", "Mg", "Ga", "Ga", "Ga", "Ga", "Ga", "Ga", "Ga"], "cartesian_positions_angstrom": [[-4.359, -1.685, -14.962], [-8.038, -12.978, -15.198], [-4.29, -6.115, -14.838], [-8.196, -8.419, -14.252], [-4.301, -10.696, -14.128], [-8.235, -3.995, -14.203], [-4.292, -14.864, -14.089], [-5.76, -2.042, -12.49], [-8.645, -12.209, -12.558], [-1.97, -6.031, -12.678], [-5.533, -5.13, -12.468], [-1.762, -1.604, -12.732], [-6.972, -7.456, -12.087], [-6.049, -10.012, -12.141], [-9.344, -9.246, -11.803], [-3.519, -11.404, -11.757], [-11.014, -15.185, -11.733], [-4.249, -7.711, -11.65], [-8.223, -15.007, -11.635], [-8.018, -3.831, -11.589], [-3.456, -3.604, -11.519], [-3.803, -13.334, -10.308], [-7.687, -5.883, -10.328], [-7.701, -1.782, -10.296], [-3.822, -5.707, -10.249], [-3.836, -1.597, -10.203], [-3.885, -9.608, -10.153], [-7.712, -10.562, -10.123], [-7.729, -13.026, -10.01], [-5.703, -13.439, -8.882], [-5.782, -5.772, -8.894], [-1.888, -5.82, -8.889], [-5.783, -1.91, -8.879], [-1.905, -1.831, -8.864], [-5.824, -9.732, -8.829], [-9.606, -9.699, -8.831], [-9.69, -13.42, -8.788], [-5.802, -7.724, -7.541], [-1.912, -3.835, -7.556], [-9.582, -7.729, -7.505], [-5.774, -3.848, -7.516], [-5.755, -15.34, -7.476], [-5.789, 0.001, -7.492], [-5.731, -11.588, -7.427], [-9.654, -11.553, -7.398], [-3.851, 0.008, -6.132], [-7.685, -11.544, -6.109], [-7.683, -7.689, -6.12], [0.002, 0.007, -6.109], [-3.855, -11.54, -6.055], [-3.853, -7.714, -6.164], [-3.835, -3.848, -6.153], [-7.699, -3.844, -6.143], [-7.693, -13.462, -4.76], [-7.693, -9.616, -4.76], [-7.693, -5.77, -4.76], [-3.846, -13.462, -4.76], [-3.846, -9.616, -4.76], [-3.846, -5.77, -4.76], [-3.846, -1.923, -4.76], [-7.693, -1.923, -4.76], [-1.923, -1.923, -3.4], [-5.77, -13.462, -3.4], [-5.77, -9.616, -3.4], [-5.77, -1.923, -3.4], [-9.616, -13.462, -3.4], [-9.616, -9.616, -3.4], [-1.923, -5.77, -3.4], [-5.77, -5.77, -3.4], [-1.923, 0.0, -2.04], [-5.77, -11.539, -2.04], [-5.77, -7.693, -2.04], [-5.77, 0.0, -2.04], [-9.616, -11.539, -2.04], [-9.616, -7.693, -2.04], [-1.923, -3.846, -2.04], [-5.77, -3.846, -2.04], [-7.693, -3.846, -0.68], [0.0, 0.0, -0.68], [-3.846, -11.539, -0.68], [-3.846, -3.846, -0.68], [-3.846, 0.0, -0.68], [-7.693, -11.539, -0.68], [-7.693, -7.693, -0.68], [-3.846, -7.693, -0.68], [-7.693, -1.923, 0.68], [-3.846, -13.462, 0.68], [-3.846, -9.616, 0.68], [-3.846, -1.923, 0.68], [-7.693, -13.462, 0.68], [-7.693, -9.616, 0.68], [-7.693, -5.77, 0.68], [-3.846, -5.77, 0.68], [-5.77, -5.77, 2.04], [-5.77, -1.923, 2.04], [-9.616, -13.462, 2.04], [-1.923, -5.77, 2.04], [-1.923, -1.923, 2.04], [-5.77, -13.462, 2.04], [-5.77, -9.616, 2.04], [-9.616, -9.616, 2.04], [-5.77, -3.846, 3.4], [-5.77, 0.0, 3.4], [-9.616, -11.539, 3.4], [-1.923, -3.846, 3.4], [-1.923, 0.0, 3.4], [-5.77, -11.539, 3.4], [-5.77, -7.693, 3.4], [-9.616, -7.693, 3.4], [-3.846, -7.693, 4.76], [-3.846, -3.846, 4.76], [-3.846, 0.0, 4.76], [-7.693, -7.693, 4.76], [-7.693, -3.846, 4.76], [0.0, 0.0, 4.76], [-3.846, -11.539, 4.76], [-7.693, -11.539, 4.76], [-3.86, -5.766, 6.142], [-3.862, -1.927, 6.07], [-7.692, -13.457, 6.169], [-7.683, -5.778, 6.072], [-7.685, -1.927, 6.122], [-3.849, -13.469, 6.15], [-3.84, -9.608, 6.135], [-7.676, -9.604, 6.148], [-1.965, -1.91, 7.41], [-5.736, -1.938, 7.464], [-1.873, -5.746, 7.436], [-5.826, -5.778, 7.484], [-5.755, -13.478, 7.554], [-9.635, -13.444, 7.554], [-5.744, -9.616, 7.533], [-9.613, -9.552, 7.51], [-1.928, -3.809, 8.758], [-5.825, -3.854, 8.843], [-1.994, -0.074, 8.855], [-5.754, -0.045, 8.87], [-5.791, -11.54, 8.927], [-9.649, -11.458, 8.892], [-5.747, -7.676, 8.894], [-1.856, -7.593, 8.888], [-7.737, -3.157, 10.246], [-3.853, -4.362, 10.009], [-7.712, -0.584, 10.089], [-7.744, -11.451, 10.295], [-3.882, -0.263, 10.315], [-3.844, -6.998, 10.181], [-3.87, -11.426, 10.372], [-7.62, -7.346, 10.341], [-9.53, -9.423, 11.039], [-6.074, -9.513, 11.172], [-1.612, -5.422, 11.035], [-3.566, -2.578, 11.862], [-10.822, -13.691, 11.492], [-6.098, -5.299, 11.47], [-6.758, -1.35, 12.5], [-7.783, -13.474, 11.586], [-5.718, -15.284, 11.986], [-3.978, -10.619, 12.866], [-7.902, -8.003, 12.894], [-3.78, -6.863, 12.704], [-8.166, -3.733, 12.928], [-9.138, -10.187, 13.779], [-5.473, -8.398, 13.749], [-1.592, -5.956, 13.714], [-9.257, -14.504, 13.618], [-5.566, -12.774, 13.132], [-5.667, -3.75, 13.828], [-1.646, -1.675, 14.064], [-8.002, -12.419, 14.126], [-4.349, -1.364, 14.191], [-10.714, -12.353, 15.179], [-6.102, -10.8, 15.138], [-2.894, -8.134, 15.152], [-6.814, -1.746, 15.655], [-6.75, -14.632, 15.508], [-6.768, -6.156, 14.966], [-3.126, -3.964, 14.979], [-4.129, -14.718, 14.251], [-9.144, -10.203, 16.547], [-5.506, -8.294, 16.438], [-1.63, -5.844, 16.294], [-9.113, -14.967, 17.42], [-5.434, -12.625, 17.739], [-5.533, -4.168, 16.594], [-1.636, -1.787, 16.73], [-4.074, -10.546, 17.008], [-8.125, -7.87, 17.162], [-4.023, -6.212, 17.123], [-4.065, -14.793, 16.906], [-8.0, -12.514, 16.959], [-8.001, -3.986, 17.39], [-4.218, -1.827, 16.762], [-10.397, -13.048, 18.841], [-6.674, -10.015, 18.492], [-2.881, -8.632, 18.546], [-6.276, -2.215, 18.919], [-6.372, -15.365, 18.8], [-6.241, -6.473, 18.756], [-2.992, -3.838, 18.575], [-4.179, -10.867, 19.721], [-7.858, -8.675, 20.87], [-3.753, -6.44, 19.909], [-3.891, -15.39, 20.278], [-7.906, -12.974, 20.666], [-7.804, -4.399, 20.036], [-4.016, -2.033, 20.784]]}}, {"contact_face": "(10-10)", "contact_strains_percent": [6.2, -6.3], "area_angstrom2": 59.2, "formula": "Ga24Mg16Si64", "electron_barrier_eV": 0.46, "hole_barrier_eV": 0.65, "interface_energy_J_per_m2": 0.89, "rough_electron_barriers_at_the_semiconductors_upper_and_lower_faces_from_the_field_in_its_middle_eV": [0.41, 0.52], "k_mesh": [4, 4, 1], "largest_force_eV_per_angstrom": 0.07, "relaxation_settled": true, "thickest_mixed_layer_angstrom": 0.0, "contact_atoms": 40, "contact_atoms_over_3.6_angstrom_from_the_semiconductors": 25, "structure_from_the_learned_potential": {"lattice_angstrom": [[-7.693, 0.0, 0.0], [-3.846, -7.693, 0.0], [1.617, 0.201, 34.615]], "species": ["Ga", "Ga", "Ga", "Ga", "Ga", "Ga", "Ga", "Ga", "Mg", "Mg", "Mg", "Mg", "Si", "Si", "Si", "Si", "Si", "Si", "Si", "Si", "Si", "Si", "Si", "Si", "Si", "Si", "Si", "Si", "Si", "Si", "Si", "Si", "Si", "Si", "Si", "Si", "Si", "Si", "Si", "Si", "Si", "Si", "Si", "Si", "Si", "Si", "Si", "Si", "Si", "Si", "Si", "Si", "Si", "Si", "Si", "Si", "Si", "Si", "Si", "Si", "Si", "Si", "Si", "Si", "Si", "Si", "Si", "Si", "Si", "Si", "Si", "Si", "Si", "Si", "Si", "Si", "Mg", "Mg", "Mg", "Ga", "Ga", "Mg", "Ga", "Ga", "Ga", "Ga", "Ga", "Ga", "Mg", "Mg", "Mg", "Mg", "Ga", "Ga", "Ga", "Ga", "Ga", "Ga", "Ga", "Ga", "Mg", "Mg", "Mg", "Mg"], "cartesian_positions_angstrom": [[-11.161, -7.01, -14.417], [-7.405, -4.674, -14.22], [-5.194, -2.849, -13.906], [-1.862, -0.986, -13.841], [-4.81, -5.256, -13.243], [-8.557, -3.037, -12.596], [-6.947, -6.763, -12.602], [-5.21, -0.915, -12.247], [-9.541, -5.768, -12.297], [-0.289, 0.008, -11.758], [-3.406, -3.194, -11.708], [-6.347, -4.266, -11.166], [-3.839, -5.484, -10.316], [-7.674, -2.105, -10.315], [-7.659, -6.484, -10.096], [-3.9, -1.202, -10.032], [-1.89, -1.923, -8.916], [-9.649, -5.79, -8.894], [-5.812, -1.89, -8.828], [-5.697, -5.798, -8.843], [-1.911, -3.851, -7.537], [-5.762, -3.845, -7.495], [-1.858, -0.033, -7.478], [-9.689, -7.67, -7.458], [-7.7, 0.005, -6.068], [-3.846, 0.0, -6.157], [-7.694, -3.839, -6.137], [-3.83, -3.857, -6.14], [-3.846, -5.77, -4.76], [-7.693, -5.77, -4.76], [-7.693, -1.923, -4.76], [-3.846, -1.923, -4.76], [-5.77, -1.923, -3.4], [-1.923, -1.923, -3.4], [-5.77, -5.77, -3.4], [-9.616, -5.77, -3.4], [-5.77, 0.0, -2.04], [-1.923, 0.0, -2.04], [-5.77, -3.846, -2.04], [-9.616, -3.846, -2.04], [-3.846, -3.846, -0.68], [-7.693, -3.846, -0.68], [0.0, 0.0, -0.68], [-3.846, 0.0, -0.68], [-3.846, -1.923, 0.68], [-7.693, -1.923, 0.68], [-3.846, -5.77, 0.68], [-7.693, -5.77, 0.68], [-9.616, -5.77, 2.04], [-5.77, -5.77, 2.04], [-5.77, -1.923, 2.04], [-1.923, -1.923, 2.04], [-9.616, -3.846, 3.4], [-5.77, -3.846, 3.4], [-5.77, 0.0, 3.4], [-1.923, 0.0, 3.4], [-3.846, 0.0, 4.76], [0.0, 0.0, 4.76], [-3.846, -3.846, 4.76], [-7.693, -3.846, 4.76], [-7.708, -5.762, 6.163], [-3.841, -5.776, 6.157], [-3.86, -1.928, 6.114], [-7.676, -1.922, 6.067], [-1.887, -1.95, 7.393], [-5.805, -1.922, 7.461], [-5.77, -5.754, 7.531], [-9.628, -5.77, 7.568], [-1.934, -0.075, 8.792], [-5.764, -3.795, 8.91], [-5.82, -0.055, 8.9], [-9.557, -3.778, 8.857], [-3.781, -3.103, 10.108], [-3.853, -0.641, 10.136], [-0.075, -0.186, 10.247], [-7.694, -3.879, 10.333], [-6.087, -5.994, 11.043], [-1.38, -1.984, 11.95], [-6.05, -2.095, 11.692], [-3.687, -3.906, 12.413], [-3.636, -6.416, 12.145], [-8.734, -5.41, 12.274], [-3.638, -0.411, 12.661], [-6.132, -4.422, 13.549], [-5.359, -7.08, 13.895], [-9.782, -7.701, 13.65], [-1.802, -3.687, 14.277], [-7.425, -2.104, 14.295], [-3.213, -7.269, 16.06], [-4.538, -2.444, 14.661], [-1.988, -1.277, 15.859], [-7.907, -6.168, 15.19], [-2.741, -4.298, 16.547], [-8.418, -8.486, 16.878], [-5.142, -5.164, 15.872], [-6.811, -2.357, 16.769], [-3.034, -2.348, 18.246], [-8.912, -6.075, 17.841], [-4.635, -8.607, 18.319], [-6.694, -4.711, 17.841], [-5.794, -1.797, 19.27], [-4.083, -5.807, 18.606], [-0.992, -3.704, 19.633], [-6.861, -7.342, 19.54]]}, "structure_relaxed_in_r2scan": {"lattice_angstrom": [[-7.693, 0.0, 0.0], [-3.846, -7.693, 0.0], [1.606, 0.087, 34.643]], "species": ["Ga", "Ga", "Ga", "Ga", "Ga", "Ga", "Ga", "Ga", "Mg", "Mg", "Mg", "Mg", "Si", "Si", "Si", "Si", "Si", "Si", "Si", "Si", "Si", "Si", "Si", "Si", "Si", "Si", "Si", "Si", "Si", "Si", "Si", "Si", "Si", "Si", "Si", "Si", "Si", "Si", "Si", "Si", "Si", "Si", "Si", "Si", "Si", "Si", "Si", "Si", "Si", "Si", "Si", "Si", "Si", "Si", "Si", "Si", "Si", "Si", "Si", "Si", "Si", "Si", "Si", "Si", "Si", "Si", "Si", "Si", "Si", "Si", "Si", "Si", "Si", "Si", "Si", "Si", "Mg", "Mg", "Mg", "Ga", "Ga", "Mg", "Ga", "Ga", "Ga", "Ga", "Ga", "Ga", "Mg", "Mg", "Mg", "Mg", "Ga", "Ga", "Ga", "Ga", "Ga", "Ga", "Ga", "Ga", "Mg", "Mg", "Mg", "Mg"], "cartesian_positions_angstrom": [[-11.139, -6.939, -14.413], [-7.415, -4.658, -14.227], [-5.24, -2.843, -13.911], [-1.714, -0.909, -13.887], [-4.883, -5.248, -13.29], [-8.575, -3.028, -12.618], [-6.97, -6.822, -12.613], [-5.267, -0.882, -12.292], [-9.521, -5.737, -12.304], [-0.313, 0.048, -11.74], [-3.445, -3.204, -11.715], [-6.38, -4.318, -11.177], [-3.833, -5.467, -10.287], [-7.667, -2.094, -10.333], [-7.666, -6.489, -10.074], [-3.899, -1.211, -10.043], [-1.885, -1.926, -8.921], [-9.646, -5.801, -8.872], [-5.803, -1.916, -8.837], [-5.697, -5.803, -8.832], [-1.906, -3.851, -7.533], [-5.764, -3.852, -7.486], [-1.86, -0.044, -7.479], [-9.689, -7.692, -7.462], [-7.699, 0.0, -6.067], [-3.849, -0.006, -6.158], [-7.693, -3.836, -6.132], [-3.827, -3.857, -6.139], [-3.846, -5.77, -4.76], [-7.693, -5.77, -4.76], [-7.693, -1.923, -4.76], [-3.846, -1.923, -4.76], [-5.77, -1.923, -3.4], [-1.923, -1.923, -3.4], [-5.77, -5.77, -3.4], [-9.616, -5.77, -3.4], [-5.77, 0.0, -2.04], [-1.923, 0.0, -2.04], [-5.77, -3.846, -2.04], [-9.616, -3.846, -2.04], [-3.846, -3.846, -0.68], [-7.693, -3.846, -0.68], [0.0, 0.0, -0.68], [-3.846, 0.0, -0.68], [-3.846, -1.923, 0.68], [-7.693, -1.923, 0.68], [-3.846, -5.77, 0.68], [-7.693, -5.77, 0.68], [-9.616, -5.77, 2.04], [-5.77, -5.77, 2.04], [-5.77, -1.923, 2.04], [-1.923, -1.923, 2.04], [-9.616, -3.846, 3.4], [-5.77, -3.846, 3.4], [-5.77, 0.0, 3.4], [-1.923, 0.0, 3.4], [-3.846, 0.0, 4.76], [0.0, 0.0, 4.76], [-3.846, -3.846, 4.76], [-7.693, -3.846, 4.76], [-7.702, -5.758, 6.156], [-3.842, -5.775, 6.142], [-3.867, -1.928, 6.121], [-7.674, -1.92, 6.066], [-1.886, -1.941, 7.386], [-5.813, -1.909, 7.48], [-5.764, -5.748, 7.521], [-9.629, -5.764, 7.545], [-1.917, -0.064, 8.786], [-5.765, -3.798, 8.91], [-5.824, -0.022, 8.906], [-9.545, -3.779, 8.83], [-3.765, -3.103, 10.084], [-3.844, -0.636, 10.119], [-0.081, -0.133, 10.269], [-7.701, -3.896, 10.328], [-6.095, -6.012, 11.054], [-1.348, -1.985, 11.962], [-6.053, -2.121, 11.731], [-3.648, -3.829, 12.425], [-3.688, -6.412, 12.258], [-8.739, -5.429, 12.297], [-3.65, -0.46, 12.649], [-6.09, -4.418, 13.518], [-5.472, -7.022, 13.901], [-9.754, -7.723, 13.668], [-1.754, -3.701, 14.29], [-7.393, -2.108, 14.298], [-3.222, -7.272, 16.069], [-4.521, -2.455, 14.693], [-1.978, -1.27, 15.853], [-7.948, -6.11, 15.218], [-2.738, -4.358, 16.531], [-8.422, -8.503, 16.903], [-5.157, -5.166, 15.895], [-6.779, -2.308, 16.767], [-3.022, -2.378, 18.252], [-8.878, -6.092, 17.872], [-4.641, -8.67, 18.345], [-6.733, -4.649, 17.866], [-5.771, -1.874, 19.266], [-4.078, -5.842, 18.618], [-0.988, -3.709, 19.736], [-6.862, -7.395, 19.575]]}}], "notes_on_the_results": {"notes": ["the chemical potentials given are in the middle of the range that the two crystals allow; the search could add or remove atoms at those, as if from a reservoir, and the interface energy includes what that gained; had the two crystals been their only source, with pure elements left over, the same cells would give about 0.9 J/m², or less if those elements reacted in turn"]}, "run_times": ["structure search with the learned potential PET-MAD, 2 runs (104 to 207 atoms): 568 to 963 s each on 16 vCPUs (AMD EPYC).", "r²SCAN relaxation in our DFT code, 2 runs (104 to 207 atoms): 72 to 176 s each on 16 vCPUs (Intel Xeon).", "r²SCAN single point in our DFT code (207 atoms): 1,267 s on 16 vCPUs (AMD EPYC).", "r²SCAN single point in our DFT code (104 atoms): 76 s on 16 vCPUs (Intel Xeon)."]}